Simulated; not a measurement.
{"formula": "Y5V2O12", "space_group": "C2/m", "property": "dielectric response", "method": {"name": "r²SCAN+U (U = 1 eV on V) finite displacements for the vibrations and the Born charges, by forces and Berry phases, and PBEsol+U (U = 2.4 eV on V) perturbation theory for the electronic permittivity, at 0 K, in its magnetic order", "program": "dft", "known_error": "In our tests on magnetic insulators, nearly all with a U, PBEsol's electronic permittivity on its own structures was typically 17% above the measured one (17 crystals, whose mean errors ran from 5 to 40%), and in CrN, where it stood in as it does here, both permittivities were about 35% above those of one measured film."}, "notes": ["The indices and the reflectance, at normal incidence, hold well below the gap and above the vibrations, and the polarisability is by Clausius and Mossotti's relation. A single permittivity is a mean over directions, and the single index and the reflectance follow from the mean electronic permittivity. The principal indices are listed lowest first, and the birefringence is their spread.", "Tensors have x along a and y in the plane of a and b, and a Born tensor is that of the atom at its site's listed position, with a row for each direction of the field. An element's sites are numbered in the structure's order.", "The listed frequencies are harmonic, at Γ and transverse, with each degenerate set given once, and a negative one is imaginary. Stability away from Γ wasn't calculated.", "The remaining notes are on the crystal's structure and ground state.", "r²SCAN+U can choose the wrong magnetic order, or give one to a crystal that really has none.", "A U can give moments to a compound with one d electron that really has none, as it does the metal SrVO₃, and VO₂, whose ions really pair."], "caution": "Some of these results are doubtful; see the notes after them.", "structure": {"cell": {"a": 12.128, "b": 5.733, "c": 7.27, "beta": 107.52}, "sites": [["Y", "2a", 0, 0, 0], ["Y", "4i", 0.3068, 0, 0.1421], ["Y", "4i", 0.3113, 0, 0.6699], ["V", "4h", 0, 0.2318, 0.5], ["O", "4i", 0.001, 0, 0.6844], ["O", "4i", 0.4997, 0, 0.323], ["O", "8j", 0.1537, 0.2504, 0.0766], ["O", "8j", 0.1582, 0.2572, 0.5781]], "relaxed_in": "r²SCAN+U (U = 1 eV on V)", "starting_structure": "a calculated one from the Alexandria database"}, "values": {"static_permittivity": null, "electronic_permittivity": 6.68, "ionic_permittivity": null, "refractive_index": 2.58, "principal_refractive_indices": [2.125, 2.318, 3.187], "birefringence": 1.061, "reflectance_below_the_gap": 0.195, "electronic_polarisability_Å3_per_formula_unit": 37.7, "static_permittivity_tensor": null, "electronic_permittivity_tensor": [[5.3, 0, 0.24], [0, 10.2, 0], [0.24, 0, 4.59]], "born_charges_e": [{"site": "Y1", "mean": 4.33, "tensor": [[4.7, 0, 0.04], [0, 3.68, 0], [0.05, 0, 4.61]]}, {"site": "Y2", "mean": 3.77, "tensor": [[3.18, 0, 0.72], [0, 4.09, 0], [0.22, 0, 4.03]]}, {"site": "Y3", "mean": 3.96, "tensor": [[4.77, 0, -0.58], [0, 3.51, 0], [-0.21, 0, 3.59]]}, {"site": "V", "mean": 4.11, "tensor": [[5.83, 0, 0.82], [0, 3.36, 0], [0.95, 0, 3.15]]}, {"site": "O1", "mean": -0.17, "tensor": [[-1.2, 0, 0.53], [0, 3.39, 0], [0.51, 0, -2.68]]}, {"site": "O2", "mean": -3.57, "tensor": [[-2.28, 0, 0.01], [0, -6.56, 0], [-0.06, 0, -1.88]]}, {"site": "O3", "mean": -2.54, "tensor": [[-2.45, -0.11, -0.14], [-0.29, -2.73, -0.23], [0.04, -0.08, -2.44]]}, {"site": "O4", "mean": -2.59, "tensor": [[-3.88, 0.12, -0.62], [-1.53, -2.08, -0.39], [-0.75, 0.04, -1.81]]}], "infrared_active_frequencies_cm-1": [-428, 117, 128, 163, 164, 178, 185, 216, 239, 266, 284, 310, 327, 340, 345, 346, 363, 365, 391, 395, 427, 456, 515, 576, 579, 623, 670], "permittivity_that_each_adds": null, "other_optical_frequencies_cm-1": [-115, 140, 147, 179, 196, 214, 231, 238, 267, 310, 333, 369, 380, 383, 392, 399, 411, 419, 468, 480, 480, 510, 529, 571, 573, 671, 742], "highest_polar_longitudinal_frequency_cm-1": 747}, "ground_state": {"method": "r²SCAN+U", "program": "dft", "energy_above_hull_meV_per_atom": 11, "magnetic_order": "antiferromagnetic", "kind_of_order_is_decided_in_this_method": false}, "notes_on_the_results": {"notes": ["Perturbation theory here doesn't take r²SCAN with spin, so the electronic permittivity is PBEsol+U's, on the same structure. HSE06 gave no electronic permittivity. The electrons, or their response, did not reach self-consistency. So PBEsol stood in for HSE06, with a U of 2.4 eV on V. In our tests PBEsol+U's value was 8 to 34% above HSE06's in seven magnets, and 81% in one with a narrow gap, so it doesn't compare well with another crystal's in HSE06.", "The static permittivity is too unsure to count as a result. A vibration at Γ is imaginary, at 428i cm⁻¹, so in r²SCAN+U the crystal would distort, unless zero-point motion or heat holds it. The ions' response holds only at a minimum. Moving the atoms along the vibration at 428i cm⁻¹ would lower the space group to C2. From the electrons and the real vibrations alone, the static permittivity would be 36.1 along b, and from 13.4 to 20.6 in the plane of a and c, with a mean of 23.4.", "The lowest optical vibration's kinetic energy is 77% O and 23% V, and the highest one's 100% O.", "By site, the lowest vibration's kinetic energy is 72% O1 and 23% V.", "With so narrow a gap the electronic permittivity can be far off.", "Whether it has a gap depends on its magnetic state, since it is a metal in at least one other that was tried.", "The structure's symmetry forbids piezoelectricity.", "A comparison in PBEsol, with a U of 2.4 eV on V, on the crystal relaxed again, gave no result. One of its runs stopped before its end. That relaxation, and any run in PBEsol with phonons or Berry phases, count in this record's times, but not in its values.", "The remaining notes are on the crystal's structure and ground state.", "The magnetic order is undecided, since the lowest states are too close to rank with confidence.", "The gap depends on the order: in r²SCAN+U and on the same k-points, another state, with a net moment of 1.0 μB per formula unit, has a gap that is 0.13 eV narrower."]}, "run_times": {"this_property": ["r²SCAN+U finite-difference Γ-point phonons with their ground state (38 atoms, 54 k-points, spin-polarised): 76 min on 16 vCPUs (AMD EPYC).", "r²SCAN+U single point with Berry-phase polarisation, 34 runs (38 atoms, 7×7×7 k-mesh, spin-polarised): 7.0 to 44 min each on 32 vCPUs, summing to 12 h.", "HSE06 single point (38 atoms, 25 k-points, spin-polarised): 28 min on 16 vCPUs (Intel Xeon).", "HSE06 DFPT permittivity and Born charges with their ground state, stopped by an error, 2 runs (38 atoms, 25 k-points, spin-polarised): 29 to 32 min each on 32 vCPUs (AMD EPYC).", "PBEsol+U single point, 4 runs (38 atoms, spin-polarised): from 12 s (24 k-points) to 66 s (108 k-points) on 16 vCPUs, summing to 2.5 min.", "PBEsol+U single point with band energies, 4 runs (38 atoms, 108 k-points, spin-polarised): from 69 s (bands at 59 k-points) to 1.8 min (bands at 47 k-points) on 16 vCPUs, summing to 5.7 min.", "PBEsol+U DFPT permittivity and Born charges with their ground state (38 atoms, 54 k-points, 80-point k-mesh for the field's response in a reduced basis, spin-polarised): 9.1 min on 32 vCPUs (AMD EPYC).", "PBEsol+U relaxation (38 atoms, 50 k-points, spin-polarised, 7 steps): 3.3 min on 16 vCPUs (Intel Xeon).", "PBEsol+U DFPT Γ-point phonons, permittivity and Born charges with their ground state, unfinished (38 atoms, 54 k-points, spin-polarised): 2.5 h on 16 vCPUs (AMD EPYC).", "Together these used 500 vCPU-hours."]}}